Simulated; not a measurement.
{"formula": "La2O2(CO3)", "space_group": "C2/c", "property": "refractive index and optical absorption", "method": {"name": "r²SCAN by independent particles, moved to HSE06's gap, without excitons, local fields, phonons or spin–orbit coupling", "program": "dft", "known_error": "In our tests on 54 crystals with direct gaps over 1.2 eV, it missed the refractive index measured below the gap by 3% on average, while Abbe numbers were about a quarter too high, and absorption near the edge was often only half the measured."}, "notes": ["r²SCAN misplaces the f levels of La, so the transitions from or to them are unreliable.", "Coordinates of k are in the reciprocal axes of the conventional cell.", "The remaining notes are on the crystal's structure and ground state.", "The gap in r²SCAN is typically 20 to 30% too narrow, by our tests."], "structure": {"cell": {"a": 12.234, "b": 7.064, "c": 16.494, "beta": 104.3}, "sites": [["La", "8f", 0.0518, 0.0871, 0.4051], ["La", "8f", 0.1136, 0.4185, 0.5969], ["La", "8f", 0.2164, 0.419, 0.9055], ["C", "4e", 0, 0.804, 0.25], ["C", "8f", 0.1931, 0.223, 0.2498], ["O", "4e", 0, 0.9851, 0.25], ["O", "8f", 0.0235, 0.2838, 0.8205], ["O", "8f", 0.0667, 0.4157, 0.4475], ["O", "8f", 0.103, 0.0815, 0.559], ["O", "8f", 0.1248, 0.2682, 0.1799], ["O", "8f", 0.1743, 0.2658, 0.321], ["O", "8f", 0.2168, 0.3677, 0.7514], ["O", "8f", 0.2296, 0.0844, 0.9408]], "relaxed_in": "r²SCAN", "starting_structure": "a calculated one from the Materials Project"}, "values": {"refractive_index_at_long_wavelengths": 1.86, "electronic_permittivity": 3.47, "refractive_index_at_589_nm": 1.89, "refractive_index_at_589_nm_by_polarisation": {"along a": 1.88, "along b": 1.88, "perpendicular to the ab plane": 1.92}, "birefringence_at_long_wavelengths": 0.038, "birefringence_at_589_nm": 0.038, "abbe_number": 46, "onset_of_direct_absorption_at_1_per_μm_eV": 6.02, "onset_above_band_gap_eV": 0.55, "onset_of_direct_absorption_at_10_per_μm_eV": 6.53, "direct_absorption_at_589_nm_per_μm": 0, "efficiency_of_an_ideal_solar_cell_0.5_μm_thick_by_direct_absorption_percent": 0.0}, "ground_state": {"method": "r²SCAN", "program": "dft", "energy_above_hull_meV_per_atom": 0, "magnetic_order": "none"}, "notes_on_the_results": {"notes": ["Every transition is moved up by 1.12 eV, which makes the least direct gap 5.47 eV, as in HSE06. That is also its band gap.", "The transition across r²SCAN's least direct gap, at a point near k = (0, 0, 0.31), is weak: its Kane energy 2|p|²/m is 0.02 eV, as a mean over polarisations. Several states lie at each end, and the Kane energy is summed over those at one end. The first transition at that point whose mean Kane energy is 1 eV or more lies 1.10 eV higher.", "Direct absorption that is under 1 per μm, but can still matter in a thick piece, begins at the least direct gap of 5.47 eV.", "Some polarisation reaches 1 per μm at 5.63 eV, and at 6.16 eV all of them do, a spread of 0.53 eV. The first polarisation lies perpendicular to the ab plane and the last along b, 90° apart.", "Up to 12 eV, the mean ε₂, smoothed, has peaks of 3.8 at 7.4 eV, 4.7 at 8.9 eV and 4.9 at 10.4 eV.", "The onsets share the error of HSE06's gap. In our tests on crystals other than halides to which it gave 4 to 6 eV, HSE06 missed 14 measured band gaps by 0.4 eV on average, nearly always too narrow, and 28 edges of absorption by as much, either way."]}, "run_times": {"this_property": ["HSE06 single point with band energies (48 atoms, 9 k-points, bands at 6 k-points): 90 s on 16 vCPUs (AMD EPYC).", "r²SCAN single point with independent-particle optics, 2 runs (48 atoms, 30 k-points): 40 s (1 k-point for the optics, 227 empty bands) and 23 min (290 empty bands) on 16 vCPUs (AMD EPYC).", "Together these used 6.7 vCPU-hours."]}}